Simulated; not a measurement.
{"formula": "Sc2(SeO3)(SeO4)(TeO3)", "space_group": "P2_1/c", "property": "spin–orbit splittings at the band edges", "method": {"name": "r²SCAN with spin–orbit coupling", "program": "dft", "known_error": "In our tests on 11 semiconductors with no atom heavier than tellurium, r²SCAN's split-off energies were typically 5% under the measured ones (in Carrier and Wei, arXiv:cond-mat/0403409), while its gaps are usually too narrow, and its spin splittings have had only one test against measurement (Sakano et al., arXiv:1205.3005)."}, "notes": ["The bands, and so the gap, were made self-consistent with spin–orbit coupling, with no atom moved.", "The crystal has an inversion, which with time reversal keeps every level twofold, so no band's spins are split.", "Coordinates of k are in the reciprocal axes of the conventional cell.", "The remaining notes are on the crystal's structure and ground state.", "The gap in r²SCAN is typically 20 to 30% too narrow, by our tests."], "structure": {"cell": {"a": 6.549, "b": 11.065, "c": 12.488, "beta": 100.95}, "sites": [["Sc", "4e", 0.1944, 0.1541, 0.4091], ["Sc", "4e", 0.2506, 0.6979, 0.5308], ["Te", "4e", 0.3265, 0.5225, 0.1712], ["Se", "4e", 0.1256, 0.652, 0.7811], ["Se", "4e", 0.2974, 0.1086, 0.0429], ["O", "4e", 0.0765, 0.1927, 0.0044], ["O", "4e", 0.0665, 0.5246, 0.8356], ["O", "4e", 0.0922, 0.2213, 0.7687], ["O", "4e", 0.1474, 0.6457, 0.0986], ["O", "4e", 0.2432, 0.5206, 0.4725], ["O", "4e", 0.2691, 0.7372, 0.8737], ["O", "4e", 0.2682, 0.6198, 0.689], ["O", "4e", 0.3071, 0.0793, 0.5527], ["O", "4e", 0.4247, 0.189, 0.9573], ["O", "4e", 0.4367, 0.1101, 0.3401]], "relaxed_in": "r²SCAN", "starting_structure": "a measured one from the Crystallography Open Database"}, "values": {"r²SCAN_gap_without_the_coupling_eV": 4.28, "r²SCAN_gap_with_the_coupling_eV": 4.27, "valence_top_at": "near k = (0.25, 0, 0.17)", "conduction_bottom_at": "zone-boundary point k = (0.5, 0.5, −0.5)", "valence_spin_splitting_meV": 0, "valence_spin_splitting_coefficient_α_eV_Å": 0, "conduction_spin_splitting_meV": 0, "conduction_spin_splitting_coefficient_α_eV_Å": 0}, "ground_state": {"method": "r²SCAN", "program": "dft", "energy_above_hull_meV_per_atom": 21, "magnetic_order": "none"}, "notes_on_the_results": {"notes": ["Without the coupling, neither edge is a threefold level that lies clear of the other bands, so no split-off energy is given."]}, "run_times": {"this_property": ["r²SCAN+SOC single point with band energies (60 atoms, 12 k-points, with a search for the band edges over many further k-points): 98 s on 16 vCPUs (AMD EPYC)."]}}